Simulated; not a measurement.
{"formula": "PaUS4", "space_group": "I4_1/amd", "property": "electric field gradients and quadrupole couplings", "method": {"name": "r²SCAN", "program": "dft", "known_error": "In our tests on 74 crystals, none a known magnet or with a U, 83 quadrupole couplings lay typically 10% from the measured ones, but small ones can be far off, and in four salts with nearly degenerate d orbitals Fe's Mössbauer splittings were mostly 1.6 to 3 times too large."}, "notes": ["The gradients are for atoms at rest. Vzz is the tensor's principal value of largest size. A coupling is the size of eQVzz/h, for the isotope's tabulated quadrupole moment Q (Stone, IAEA, INDC(NDS)-0833, 2021).", "Spin–orbit coupling is left out, which can move the gradients at and beside Pa and U. In our tests it moved some heavy elements' by next to nothing, and Bi's in Bi₂Se₃ by over half.", "The remaining notes are on the crystal's structure and ground state.", "Few compounds of Pa have been made, so a missing competing phase is likelier than usual.", "A partly filled 5f shell has several states in r²SCAN, and a calculation can end in one that is up to 0.1 eV per atom above the lowest, with another gap and another ranking of the magnetic orders.", "The ground state's moments on protactinium and uranium are the spins alone, without the orbital moments that spin–orbit coupling brings. The real moments on protactinium and uranium, and their order, may be quite different, or they may vanish.", "r²SCAN puts the filled 5f levels of protactinium and uranium too high and the empty ones too low, which can close a gap, and then makes its magnetic order unreliable.", "r²SCAN can give a metal moments that are too large, or that the real one lacks, and can choose the wrong order."], "caution": "Some of these results are doubtful; see the notes after them.", "values": {"sites": {"Pa": {"Vzz_1e21_V_per_m2": null}, "U": {"Vzz_1e21_V_per_m2": null}, "S": {"Vzz_1e21_V_per_m2": -1.13, "asymmetry": 1.0, "isotope": "33S", "quadrupole_coupling_size_MHz": 1.9, "highest_NQR_line_MHz": 1.1}}}, "structure": {"origin_choice": 2, "cell": {"a": 6.538, "c": 13.036}, "sites": [["Pa", "4a", 0, 0.75, 0.125], ["U", "4b", 0, 0.25, 0.375], ["S", "16f", 0.2425, 0, 0]], "relaxed_in": "r²SCAN", "starting_structure": "a guess, made by putting other elements into another crystal's structure, and relaxing or resizing it with learned potentials"}, "ground_state": {"method": "r²SCAN", "program": "dft", "energy_above_hull_meV_per_atom": 0, "magnetic_order": "ferromagnetic"}, "notes_on_the_results": {"notes": ["In 10²¹ V/m², Vzz comes out as −1.23 (asymmetry 0.56) at Pa and −1.59 (asymmetry 0.72) at U. That isn't given as a value, since the f shell may be partly filled, and this calculation can't be relied on for which of its orbitals are filled.", "By Löwdin's projections, S's p orbital along the axis of Vzz holds 1.53 electrons, and the two across it 1.49 each on average. These counts move charge from anions to cations, so they compare only between sites with like neighbours, and to about 0.03 electron. In our tests an imbalance of under 0.2 electron followed the gradient poorly.", "The gradients are those of the magnetic state, whose order, uneven filling of the orbitals or slight distortion can give a site a gradient or an asymmetry that the structure's symmetry forbids. Where it makes a site's atoms differ, the largest is given. Vzz runs from ±1.02 to 1.13 at S. An NQR line leaves out the hyperfine field of that order, which would split it.", "Where the asymmetry is near 1, Vzz's sign and axis say little.", "The remaining notes are on the crystal's structure and ground state.", "Spin–orbit coupling takes the ground state's density of states at the Fermi level from 0.57 to 0.70 per eV per atom."]}, "run_times": {"this_property": ["r²SCAN single point with electric field gradients, 2 runs (12 atoms, spin-polarised): 3.1 min (320 k-points) and 7.1 min (720 k-points) on 16 vCPUs (AMD EPYC).", "r²SCAN single point (12 atoms, 320 k-points, spin-polarised): 5.6 min on 16 vCPUs (Intel Xeon).", "Together these used 4.2 vCPU-hours."]}}